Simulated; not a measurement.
{"formula": "Fr2BeTe2", "space_group": "Ibam", "property": "lattice thermal conductivity", "of": {"temperature_K": 600}, "method": {"name": "the phonons' Boltzmann equation by relaxation times, with three-phonon and isotope scattering, and wave-like tunnelling between branches, on forces from r²SCAN+rVV10", "program": "The DFT code and phono3py 4.13, with our own scripts for the force constants", "known_error": "In our tests near 300 K, some in PBEsol, crystals that were too anharmonic for this method or had imaginary modes came out at 0.3 to 4 times the measured value."}, "notes": ["The crystal is taken as perfectly ordered, and any mixing of its elements on one kind of site, as in a solid solution, would usually lower the conductivity, and greatly if their masses differ widely.", "Fr is taken as one isotope, and the defects that radioactive decay leaves in a real crystal, which lower its conductivity, are left out.", "Wavevectors q are in the reciprocal axes of the conventional cell. After ≡ comes the shortest equivalent one.", "The vibrations are calculated without spin–orbit coupling, which can shift them with such heavy atoms.", "The remaining notes are on the crystal's structure and ground state.", "Nearly all the compounds of Fr from which the hull is built are copies of like elements' compounds, so a missing competing phase is likelier than usual.", "The gap in r²SCAN+rVV10 is typically 20 to 30% too narrow, by our tests.", "With spin–orbit coupling a gap in r²SCAN+rVV10 is usually too narrow, so it needn't be nearer the real one than the gap without."], "caution": "Some of these results are doubtful; see the notes after them.", "values": {"conductivity_W_per_m_K": null}, "structure": {"cell": {"a": 7.822, "b": 15.209, "c": 6.84}, "sites": [["Fr", "8j", 0.1678, 0.3523, 0], ["Be", "4a", 0, 0, 0.25], ["Te", "8j", 0.1619, 0.0896, 0]], "relaxed_in": "r²SCAN+rVV10", "starting_structure": "a guess, made by putting other elements into another crystal's structure, with its cell estimated from like compounds, by learned potentials and a fit to DFT's volumes"}, "ground_state": {"method": "r²SCAN+rVV10", "program": "dft", "energy_above_hull_meV_per_atom": 0, "magnetic_order": "none"}, "notes_on_the_results": {"notes": ["The conductivity isn't settled, since the fitted force constants give imaginary phonons, among them one of 5i cm⁻¹ at the zone-boundary point q = (0, 0, 1) ≡ (0, 1, 0) (in the Brillouin zone of Ibam), moving the atoms mostly along c, with 60% of its kinetic energy on Fr and 39% on Te, which may be the fit's error or a real instability.", "With the imaginary modes simply left out, phono3py gives 0.48 W/(m K) at 600 K, as a mean over directions, with principal values from 0.24 to 0.84. That is by relaxation times and tunnelling, and without four-phonon scattering. It may be far off, and counts as no value. In our test in DFT, five real crystals with modes of up to 110i cm⁻¹ came out at 0.3 to 1.9 times their measured conductivities.", "Its harmonic spectrum, by frozen waves, leaves it unsettled whether any mode is imaginary. The lowest came out at 4i cm⁻¹ at the zone-boundary point q = (0, 0, 1) ≡ (0, 1, 0)."]}, "run_times": {"this_property": ["Drawing of randomly displaced supercells: 1 s on 4 vCPUs (AMD EPYC).", "r²SCAN+rVV10 single point, 132 runs: from 25 s (30 atoms, 2×2×2 k-mesh) to 3.0 min (50 atoms, 6 k-points) on 16 vCPUs, summing to 2.5 h.", "r²SCAN DFPT permittivity and Born charges with their ground state (10 atoms, 48 k-points, 4×4×4 k-mesh for the field's response in a reduced basis): 3.1 min on 16 vCPUs (Intel Xeon).", "phono3py, harmonic phonons, after a fit of force constants to given forces (10 atoms, 990 q-points): 28 s on 16 vCPUs (Intel Xeon).", "phono3py, phonon Boltzmann transport by relaxation times with three-phonon scattering, after a fit of force constants to given forces (10 atoms, 990 q-points): 2.1 min on 16 vCPUs (Intel Xeon).", "Together these used 42 vCPU-hours."]}}